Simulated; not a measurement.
{"property": "core-level binding energies and their shifts (XPS)", "surface": "α-cristobalite SiO₂(101) with 4.9 single silanols per nm²", "species": "What this step leaves on the surface.", "step": "β-hydride elimination, on α-cristobalite SiO₂(101) with 4.9 single silanols per nm²: first ZrCp(NMe₂)₃ binds at O–H and loses NMe₂ as HNMe₂; and in this step the grafted group's NMe₂ gives a hydrogen to the central atom and leaves", "equation": "O–Zr(C₅H₅)(NMe₂)₂* → O–ZrH(C₅H₅)(NMe₂)* + MeN=CH₂", "notation": "A star marks what is bound to the surface. The atoms before a grafted atom count the surface's hydrogens that its ligands have taken, and it may be bonded to more. Cp is cyclopentadienyl and NMe₂ is dimethylamido.", "molecules": ["ZrCp(NMe₂)₃, (cyclopentadienyl)tris(dimethylamido)zirconium"], "structure_from": "r²SCAN+rVV10 in our DFT code relaxed it, after a search with a learned potential. In that functional the step's energy is +2.35 eV, where a negative one is downhill. That doesn't show that the step occurs, and the product may have lower forms.", "series": ["Core levels after a step on several surfaces: first ZrCp(NMe₂)₃ binds at X–H and loses NMe₂ as HNMe₂; and in this step the grafted group's NMe₂ gives a hydrogen to the central atom and leaves, changing the surface", "Core levels after a step on α-cristobalite SiO₂(101) with 4.9 single silanols per nm²: first M(C₅H₅)(NMe₂)₃ binds at O–H and loses NMe₂ as HNMe₂; and in this step the grafted group's NMe₂ gives a hydrogen to the central atom and leaves, changing the central atom M", "Core levels after a step on α-cristobalite SiO₂(101) with 4.9 single silanols per nm²: first a precursor of Zr binds at O–H and loses NMe₂ as HNMe₂; and in this step the grafted group's NMe₂ gives a hydrogen to the central atom and leaves, changing the rest of the precursor"], "slab": "The slab was cut from the bulk crystal, with two sheets of tetrahedra. Its lowest layers are held at the bulk's places, and their cut bonds are capped with H. Its top was annealed with the learned potential PET-MAD-S 1.6, and r²SCAN+rVV10 then chose among several forms. Here its cell has 64 O, 32 Si, 27 H, Zr, 7 C and N in all, on 1.63 nm², which makes 0.61 of the added species per nm².", "definition": "A binding energy is the energy that takes one electron out of that atom's core shell, with the other electrons relaxed and the nuclei held, as in the main line of an X-ray photoelectron spectrum (XPS). It counts from the clean face's vacuum level, with the substrate's own lines held where they are on the clean face, as spectra are aligned in practice. A measured spectrum counts from the sample's Fermi level, and so lies several eV lower, so it's the distances between the lines here, the substrate's included, that compare with one. A shift is this line less the other, so that a positive one is a higher binding energy. Its initial-state part is the change in the depth of the shell's Kohn–Sham level without a hole, and its final-state part is the rest, which is negative where the hole is better screened. Satellites, multiplets and vibrations are left out.", "method": "Plane-wave PAW DFT in VASP 6.6.1, in r²SCAN, HSE06 and PBEsol, all on that one structure, with a cutoff of 450 eV, real-space projectors, Gaussian smearing of 0.05 eV, the Γ point, and the Coulomb kernel cut off across the vacuum. The PAW files are O, Si_GW, H, Zr_sv, C and N_GW. Each energy is the difference of two self-consistent total energies, with and without the hole (ΔSCF). The hole is spherical and has no spin, and the rest of the core is frozen. The runs have no spin. The electron leaves the slab. Our own classical correction turns the thin slab, with a hole in every cell, into a thick solid with one hole. It treats the hole as a charge in a layered dielectric (after Komsa and Pasquarello, Phys. Rev. Lett. 110, 095505, 2013), whose permittivity is the slab's own answer to a field in r²SCAN. With a hole the bands' fillings are held, with few or no empty bands, so VASP's warnings of too few bands and of their order are expected. The energy is minimised until a step gains under 3 meV, or for at most 16 steps (twice, if those still gain over 30), in PBEsol from the ground state's orbitals, and then in each other functional from the last one's. That aims at the state which grows out of the ground state, though where the hole pulls an empty level down, electrons can drift into it. Charges are Bader's, from critic2, and count the hole's own. They're only a rough guide to a shift, since a hole makes its atom's basin swell, and the border between two atoms of one element moves easily. So a species' gain of Bader electrons overstates what the hole draws from the slab, most of all where its atom is bonded to the surface. A bond here is a distance within about 0.4 Å of the sum of two covalent radii.", "scale": "The calculation gives only differences, so each functional is made to match one measured line of each element, which no shift depends on: Zr 3d5/2 at 178.8 eV from the Fermi level in zirconium (as given by the X-Ray Data Booklet), with HSE06 made to match r²SCAN on ZrCl4 gas instead; N 1s at 405.52 eV in NH3 gas (as given by Jana and Herbert, 2023); C 1s at 290.84 eV in CH4 gas (as given by Wang and Chong, 2025); O 1s at 539.9 eV in H2O gas (as given by Ozaki et al., 2016); Si 2p3/2 at 107.1 eV in SiH4 gas (our estimate from the 107.3 eV that Ozaki et al., 2016 give for Si 2p, which we take for the doublet's centre). ", "known_errors": "Our lab check was on OH, water and small molecules on oxides, half of them on TiO₂. r²SCAN missed 14 measured shifts between two lines of one element in one sample by 0.30 eV on average, or 11% of their mean size (HSE06 by 0.31 eV and PBEsol by 0.29 eV), and by 1.1 at most, and had the right sign in 14 of the 14 of 0.2 eV or more. It missed 4 distances between lines of unlike elements by 0.34 eV on average, or 0.16% (HSE06 by 0.26 eV and PBEsol by 0.53 eV), and by 0.5 at most. That met our own marks. It had no case like this one, with such a species on this sort of substrate, so these values' errors may be larger. A transition metal's own line in a compound is less sure: r²SCAN missed 6 measured shifts of Ti, Cr, Fe and Co between gases by 0.45 eV on average, or 18% (HSE06 by 0.30 eV). The scale of Zr is set in a metallic crystal, and carries over to other materials less well. On such scales r²SCAN's binding energies of gases were off from measurements by -0.1 to +0.1 eV for Sn, -1.2 to -0.3 eV for Ti, -1.1 to -0.3 eV for Cr, +0.3 to +0.4 eV for Fe and +0.2 to +0.9 eV for Co (at most 0.3%), and no other element was tested. A distance between such a line and another element's has that error too, and shifts between like compounds should be surer. On the molecules by which we chose the PAW files, r²SCAN's shifts differed on average from those of all-electron PySCF, whose whole core relaxes, by 0.05 eV for Zr (2%; 4 molecules; 0.05 eV in the final-state part alone), 0.04 eV for N (1%; 8 molecules; 0.02 eV in the final-state part alone), 0.05 eV for C (1%; 10 molecules; 0.03 eV in the final-state part alone), 0.03 eV for O (2%; 8 molecules; 0.05 eV in the final-state part alone) and 0.18 eV for Si (7%; 6 molecules; 0.11 eV in the final-state part alone). In tests on a few insulators and semiconductors, a line moved by 0.03 eV on average and 0.16 at most with the holes twice as far apart, at the same coverage (21 holes, in PBEsol); by 0.03 eV on average and 0.10 at most with a thicker slab (9 holes, in PBEsol); by 0.01 eV on average and 0.08 at most with a finer k-mesh (15 holes, in PBEsol); by 0.03 eV on average and 0.13 at most with a cutoff of 600 eV and exact projectors (9 holes, in r²SCAN). Between our thin slabs of one compound, the distance of the substrate's own lines from each other varies by up to about 0.4 eV (0.7 in SrTiO₃). No shift of a surface species from a free molecule was checked against measurements, and such a one also has the error of the face's vacuum level. The lines are for this coverage, and include the field of the species in the other cells. In three PBEsol tests outside metals, a quarter of the coverage moved a line by 0.14 to 0.37 eV, or 14 to 27% of the species' change to the vacuum level. A line also depends on its structure: bonds 0.02 Å shorter moved one molecule's Hf 4f by 0.22 eV.", "substrate": {"about": "Its own lines are of a hole on one atom near the clean slab's middle, which is only 4 Å under its outermost atoms, moved by their initial-state shifts to the mean of that element's atoms there.", "binding_energy_eV": {"Si 2p3/2": {"r²SCAN": 108.64, "HSE06": 108.69, "PBEsol": 108.4}, "O 1s": {"r²SCAN": 537.97, "HSE06": 537.95, "PBEsol": 537.94}}, "electronic_permittivity_in_the_slab's_middle_in_r²SCAN": 2.2, "change_of_the_vacuum_level_from_the_clean_face's_in_r²SCAN_eV": -0.68}, "lines": [{"line": "Zr 3d5/2", "atom": "Zr1", "which_is": "Zr in C7H12NZr, bonded to H, N and 5 C, and to O of the surface", "atoms_like_it_with_itself": 1, "bond_lengths_ang": {"H": [1.92], "N": [2.02], "C": [2.49, 2.52, 2.52, 2.52, 2.53], "surface O": [1.98]}, "height_over_the_clean_face's_outermost_heavy_atom_ang": 1.5, "binding_energy_eV": {"r²SCAN": 186.61, "HSE06": 186.5, "PBEsol": 186.34}, "shifts": [{"from": "free ZrCp(NMe2)3's Zr bonded to 3 N and 5 C", "eV": {"r²SCAN": 1.16, "HSE06": 1.11, "PBEsol": 1.16}, "initial-state_part_in_r²SCAN_eV": 1.56, "final-state_part_in_r²SCAN_eV": -0.4}], "in_r²SCAN": {"bader_charge_without_and_with_the_hole_e": [2.26, 2.14], "species'_gain_of_bader_electrons_with_the_hole": 0.24, "correction_for_the_hole's_images_already_included_eV": 2.26}}, {"line": "N 1s", "atom": "N2", "which_is": "N in C7H12NZr, bonded to 2 C and Zr", "atoms_like_it_with_itself": 1, "bond_lengths_ang": {"C": [1.44, 1.46], "Zr": [2.02]}, "height_over_the_clean_face's_outermost_heavy_atom_ang": 2.8, "binding_energy_eV": {"r²SCAN": 403.61, "HSE06": 403.62, "PBEsol": 403.81}, "shifts": [{"from": "free ZrCp(NMe2)3's N bonded to 2 C and Zr (the mean of 3 such atoms, at 402.79 eV in r²SCAN, which lie from 402.59 to 402.92)", "eV": {"r²SCAN": 0.82, "HSE06": 0.81, "PBEsol": 0.82}, "initial-state_part_in_r²SCAN_eV": 1.42, "final-state_part_in_r²SCAN_eV": -0.6}], "in_r²SCAN": {"bader_charge_without_and_with_the_hole_e": [-1.27, -1.19], "species'_gain_of_bader_electrons_with_the_hole": 0.13, "correction_for_the_hole's_images_already_included_eV": 2.3}}, {"line": "C 1s", "atom": "C3", "which_is": "C in C7H12NZr, bonded to H, 2 C and Zr", "atoms_like_it_with_itself": 5, "bond_lengths_ang": {"H": [1.08], "C": [1.41, 1.42], "Zr": [2.52]}, "height_over_the_clean_face's_outermost_heavy_atom_ang": 1.8, "binding_energy_eV": {"r²SCAN": 290.38, "HSE06": 290.49, "PBEsol": 290.42}, "shifts": [{"from": "free ZrCp(NMe2)3's C bonded to H, 2 C and Zr", "eV": {"r²SCAN": 0.55, "HSE06": 0.55, "PBEsol": 0.53}, "initial-state_part_in_r²SCAN_eV": 1.05, "final-state_part_in_r²SCAN_eV": -0.5}], "in_r²SCAN": {"bader_charge_without_and_with_the_hole_e": [-0.17, -1.27], "species'_gain_of_bader_electrons_with_the_hole": 0.1, "range_of_the_like_atoms'_initial-state_shifts_from_this_one_eV": [-0.09, 0.05], "correction_for_the_hole's_images_already_included_eV": 2.27}}, {"line": "C 1s", "atom": "C4", "which_is": "C in C7H12NZr, bonded to 3 H and N", "atoms_like_it_with_itself": 2, "bond_lengths_ang": {"H": [1.09, 1.1, 1.1], "N": [1.46]}, "height_over_the_clean_face's_outermost_heavy_atom_ang": 2.1, "binding_energy_eV": {"r²SCAN": 290.92, "HSE06": 290.92, "PBEsol": 290.91}, "shifts": [{"from": "free ZrCp(NMe2)3's C bonded to 3 H and N", "eV": {"r²SCAN": 0.11, "HSE06": 0.12, "PBEsol": 0.11}, "initial-state_part_in_r²SCAN_eV": 0.73, "final-state_part_in_r²SCAN_eV": -0.62}], "in_r²SCAN": {"bader_charge_without_and_with_the_hole_e": [0.36, -0.79], "species'_gain_of_bader_electrons_with_the_hole": 0.09, "range_of_the_like_atoms'_initial-state_shifts_from_this_one_eV": [0.0, 0.24], "correction_for_the_hole's_images_already_included_eV": 2.27}}, {"line": "O 1s", "atom": "O5", "which_is": "surface O bonded to Si, and to Zr of the species", "atoms_like_it_with_itself": 1, "bond_lengths_ang": {"Si": [1.61], "species Zr": [1.98]}, "height_over_the_clean_face's_outermost_heavy_atom_ang": -0.3, "binding_energy_eV": {"r²SCAN": 536.73, "HSE06": 536.68, "PBEsol": 536.78}, "shifts": [{"from": "the substrate's own line", "eV": {"r²SCAN": -1.24, "HSE06": -1.27, "PBEsol": -1.16}, "initial-state_part_in_r²SCAN_eV": -0.44, "final-state_part_in_r²SCAN_eV": -0.8}], "in_r²SCAN": {"bader_charge_without_and_with_the_hole_e": [-1.48, -0.85], "correction_for_the_hole's_images_already_included_eV": 2.12}}], "agreement_of_the_functionals": {"shifts_whose_sign_they_agree_on": 5, "shifts_whose_sign_they_disagree_on": 0, "their_mean_span": "0.04 eV, or 5% of the shifts' mean size"}, "clean_face's_top_atoms'_binding_energies_in_r²SCAN_eV": ["O bonded to H and Si, 0.3 Å deep: 538.52", "O bonded to 2 Si, 1.3 Å deep: 538.13", "O bonded to 2 Si, 1.9 Å deep: 538.04", "O bonded to 2 Si, 2.9 Å deep: 537.98"], "structure": {"about": "In Å, with z along the outward normal. The atoms with lines are numbered, and the rest of the species and the slab's nearest atoms follow.", "cell_ang": [[12.857, 0.0, 0.0], [-2.052, 12.692, 0.0], [0.0, 0.0, 23.0]], "atoms": ["Zr1 0.00 0.00 0.00", "N2 1.24 0.87 1.33", "C3 -2.31 -0.95 0.37", "C4 2.45 1.33 0.65", "O5 0.80 -0.46 -1.75", "C -0.51 -2.30 0.82", "C -1.51 -2.01 -0.14", "C -1.81 -0.62 1.66", "C -0.71 -1.45 1.94", "H 0.26 -3.05 0.71", "H -1.63 -2.48 -1.10", "H -3.15 -0.50 -0.13", "H -2.21 0.16 2.30", "H -0.11 -1.44 2.83", "C 1.29 1.13 2.75", "H 2.12 0.59 3.23", "H 1.44 2.20 2.94", "H 0.36 0.83 3.23", "H 2.56 2.41 0.76", "H 3.34 0.83 1.05", "H 2.41 1.12 -0.42", "H -1.10 1.52 -0.37", "H -2.29 2.24 -1.14", "Si 0.70 -1.09 -3.23", "H -0.03 2.73 -1.00", "O -3.31 -1.67 -2.79", "O -2.84 2.73 -1.77", "O 1.27 -0.02 -4.30", "O 1.57 -2.45 -3.31", "O 4.49 -0.21 -1.40", "O 0.77 3.20 -1.28", "O -0.81 -1.52 -3.61", "O 3.27 1.37 -3.19", "H 4.30 -1.15 -1.41", "Si -2.28 -0.87 -3.76", "O -2.15 0.67 -3.30", "O -2.15 -4.94 -3.22", "Si 4.61 0.53 -2.84", "Si 2.08 1.39 -4.29", "O -4.91 -3.36 -1.43", "Si -4.59 -2.66 -2.87", "Si -2.98 2.06 -3.24", "H -4.61 -4.27 -1.32", "O 0.43 -4.81 -2.77"]}, "run_times": ["the ground state of a slab in VASP, in PBEsol and then r²SCAN and then HSE06, with its answer to a field (132 atoms): 1,558 s on 16 vCPUs (AMD EPYC).", "a core hole of a slab in VASP, in PBEsol and then r²SCAN and then HSE06, 5 runs (132 atoms): 790 to 1,048 s each on 16 vCPUs (AMD EPYC)."]}